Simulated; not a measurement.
{"formula": "Mg3PN", "space_group": "Pnma", "property": "Bader charges", "method": {"name": "r²SCAN, with Bader's analysis of the density", "program": "our DFT code", "known_error": "In our tests on over 100 crystals, our DFT code's and VASP's mean charges of an element differed by 0.01 e in the median, and by about 0.3 e at most, in perchlorates, where our DFT code's match a calculation with all the electrons."}, "notes": ["A Bader charge is not an oxidation state: in a salt it's usually smaller, and in an alloy it also counts how the atoms share the space.", "Our own script averages the atoms' charges, and gives any maximum of the density on a bond between two like atoms of a non-metal or metalloid to those atoms.", "The remaining notes are on the crystal's structure and ground state.", "The gap in r²SCAN is typically 20 to 30% too narrow, by our tests."], "values": {"mean_charges_e": {"Mg": 1.67, "P": -2.48, "N": -2.52}, "mean_basin_volumes_Å3": {"Mg": 5.5, "P": 35.9, "N": 19.7}}, "structure": {"cell": {"a": 5.885, "b": 8.312, "c": 5.894}, "sites": [["Mg", "4c", 0.0122, 0.25, 0.0571], ["Mg", "8d", 0.2182, 0.0297, 0.7183], ["P", "4c", 0.4798, 0.25, 0.9976], ["N", "4a", 0, 0, 0]], "relaxed_in": "r²SCAN", "starting_structure": "a calculated one from the Alexandria database"}, "ground_state": {"method": "r²SCAN", "program": "our DFT code", "energy_above_hull_meV_per_atom": 0, "magnetic_order": "none"}, "notes_on_the_results": {"notes": ["The remaining notes are on the crystal's structure and ground state.", "Only estimates put some other structures of this formula higher, so one may still be lower. They rest on stored DFT results in ABINIT's r²SCAN and VASP's r²SCAN+rVV10, shifted by a fit to the scale of our DFT code's r²SCAN. Only the shift depends on structures that a learned potential relaxed."]}, "run_times": {"this_property": ["Our DFT code, r²SCAN single point with Bader charges (20 atoms, 150 k-points): 23 s on 4 vCPUs (AMD EPYC)."]}}